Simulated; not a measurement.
{"formula": "AgAlF5", "space_group": "Immm", "property": "Bader charges", "method": {"name": "r²SCAN, with Bader's analysis of the density", "program": "our DFT code", "known_error": "In our tests on over 100 crystals, our DFT code's and VASP's mean charges of an element differed by 0.01 e in the median, and by about 0.3 e at most, in perchlorates, where our DFT code's match a calculation with all the electrons."}, "notes": ["Sites are numbered by element in the order of the structure's list, and are given only where an element's atoms differ by 0.05 e or more.", "A Bader charge is not an oxidation state: in a salt it's usually smaller, and in an alloy it also counts how the atoms share the space.", "Our own script averages the atoms' charges, and gives any maximum of the density on a bond between two like atoms of a non-metal or metalloid to those atoms.", "The remaining notes are on the crystal's structure and ground state.", "r²SCAN can choose the wrong magnetic order, or give one to a crystal that really has none."], "caution": "The crystal's structure or ground state is in some doubt; see the notes after the results.", "values": {"mean_charges_e": {"Ag": 1.38, "Al": 2.65, "F": -0.81}, "charges_of_unlike_sites_e": {"F1": -0.89, "F2": -0.8, "F3": -0.77}, "mean_basin_volumes_Å3": {"Ag": 15.0, "Al": 3.0, "F": 14.4}}, "structure": {"cell": {"a": 3.649, "b": 6.439, "c": 7.669}, "sites": [["Ag", "2a", 0, 0, 0], ["Al", "2c", 0.5, 0.5, 0], ["F", "2d", 0.5, 0, 0.5], ["F", "4h", 0, 0.279, 0.5], ["F", "4i", 0, 0, 0.2656]], "relaxed_in": "r²SCAN", "starting_structure": "a calculated one from the Alexandria database"}, "ground_state": {"method": "r²SCAN", "program": "our DFT code", "energy_above_hull_meV_per_atom": 61, "magnetic_order": "antiferromagnetic"}, "notes_on_the_results": {"notes": ["The remaining notes are on the crystal's structure and ground state.", "Without a U, the gap in r²SCAN of a compound with moments on an open d shell can be several times too narrow."]}, "run_times": {"this_property": ["Our DFT code, r²SCAN single point with Bader charges (14 atoms, 250 k-points, spin-polarised): 12 s on 16 vCPUs (AMD EPYC)."]}}